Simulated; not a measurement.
{"formula": "LaScNi2Ge2", "space_group": "P-3m1", "property": "Bader charges", "method": {"name": "r²SCAN, with Bader's analysis of the density", "program": "our DFT code", "known_error": "In our tests on over 100 crystals, our DFT code's and VASP's mean charges of an element differed by 0.01 e in the median, and by about 0.3 e at most, in perchlorates, where our DFT code's match a calculation with all the electrons."}, "notes": ["A Bader charge is not an oxidation state: in a salt it's usually smaller, and in an alloy it also counts how the atoms share the space.", "Our own script averages the atoms' charges, and gives any maximum of the density on a bond between two like atoms of a non-metal or metalloid to those atoms.", "Electrons between the atoms, as in an electride, count as an atom's unless the density has a maximum there."], "values": {"mean_charges_e": {"La": 1.53, "Sc": 1.55, "Ni": -0.63, "Ge": -0.91}, "mean_basin_volumes_Å3": {"La": 22.8, "Sc": 10.2, "Ni": 16.4, "Ge": 21.4}}, "structure": {"cell": {"a": 4.202, "c": 7.109}, "sites": [["La", "1a", 0, 0, 0], ["Sc", "1b", 0, 0, 0.5], ["Ni", "2d", "1/3", "2/3", 0.3269], ["Ge", "2d", "1/3", "2/3", 0.7055]], "relaxed_in": "r²SCAN", "starting_structure": "a calculated one from the Alexandria database"}, "ground_state": {"method": "r²SCAN", "program": "our DFT code", "energy_above_hull_meV_per_atom": 0, "magnetic_order": "none"}, "run_times": {"this_property": ["Our DFT code, r²SCAN single point with Bader charges (6 atoms, 972 k-points): 21 s on 4 vCPUs (AMD EPYC)."]}}